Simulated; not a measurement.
{"formula": "Sr2NdBiO6", "space_group": "P2_1/c", "property": "surface energy and band edges", "of": {"face": "(0 0 1)", "terminations": ["2 O, with NdBi at 0.47 Å beneath it as cut", "O, with 2 Sr at 0.13 Å beneath it as cut"]}, "method": {"name": "r²SCAN on a slab, with HSE06 for the band edges that are marked so", "program": "our DFT code", "known_error": "In our tests on ten faces, ionisation energies were on average 0.4 eV off in HSE06 and 0.8 in r²SCAN, and up to 1.1 and 1.7 too low (MgO), and seven faces' affinities 0.3 and 0.4 eV off on average, and up to 0.9 and 1.2; the surface energy is untested."}, "notes": ["The band edges are the crystal's own, and leave out the face's states in the gap, which either side may hold.", "The cut breaks 16.4 Sr–O (2.53 to 3.06 Å), 2.7 Bi–O (2.11 Å) and 2.7 Nd–O (2.35 Å) bonds per nm², for the two new faces together.", "The slab's two sides differ, so its energy and stress are their means, and any pair of numbers is in the order of the terminations.", "The band edges leave out the 4f levels of Nd, which may really lie in the gap and set the ionisation energy or the affinity.", "The slab is bare and stoichiometric. A learned potential (PET-OMat) chose its cut and starting positions, from which r²SCAN relaxed it, with its middle held. A reconstruction may have been missed.", "The remaining notes are on the crystal's structure and ground state.", "Nd is calculated as trivalent, with its 4f electrons held in the core, so their moment and levels are left out. Its PAW file is pslibrary's, regenerated with an added f projector that was set by agreement with VASP.", "The gap in r²SCAN is usually too narrow, but the 4f levels that are left out, above all Pr's and Tb's, can really lie inside a wide gap, and make the real one narrower still.", "The ground state's values with spin–orbit coupling are our DFT code's without it, plus the changes that VASP finds in r²SCAN, since our DFT code can't add it with our PAW files that hold 4f electrons in the core."], "caution": "The crystal's structure or ground state is in some doubt; see the notes after the results.", "structure": {"cell": {"a": 5.962, "b": 6.133, "c": 10.38, "beta": 124.77}, "sites": [["Sr", "4e", 0.263, 0.048, 0.7495], ["Nd", "2a", 0, 0, 0], ["Bi", "2d", 0.5, 0, 0.5], ["O", "4e", 0.1618, 0.0416, 0.2649], ["O", "4e", 0.2677, 0.6911, 0.0518], ["O", "4e", 0.3722, 0.217, 0.0583]], "relaxed_in": "r²SCAN", "starting_structure": "a measured one from the Crystallography Open Database", "slab": {"atoms": 60, "thickness_A": 25.6, "surface_cell": {"a": 5.96, "b": 6.13, "gamma": 90.0}}}, "values": {"mean_surface_energy_J_per_m2": 1.04, "ionisation_energy_eV": [5.68, 4.69], "electron_affinity_eV": [3.11, 2.12], "ionisation_energy_hse06_eV": [6.34, 5.45], "electron_affinity_hse06_eV": [2.75, 1.86], "filled_surface_states_above_valence_top_eV": 0.36, "empty_surface_states_below_conduction_bottom_eV": 0.62, "mean_tensile_surface_stress_averaged_over_directions_N_per_m": 0.5, "outer_atoms_move_out_from_slab_middle_A": [{"O": -0.16}, {"O": -0.08}]}, "ground_state": {"method": "r²SCAN", "program": "our DFT code", "energy_above_hull_meV_per_atom": 0, "magnetic_order_without_4f_moments": "none"}, "notes_on_the_results": {"notes": ["The values leave out spin–orbit coupling, which takes the crystal's gap from 2.57 to 2.56 eV, and can move both band edges.", "The remaining notes are on the crystal's structure and ground state.", "Learned potentials relaxed some other structures of this formula and put them higher, and DFT didn't calculate them, so one may still be lower."]}, "run_times": {"this_property": ["The learned potential PET-OMat, first guess at the structure, which DFT may not use (20 atoms): 14 s on 4 vCPUs (Intel Xeon).", "The learned potential PET-OMat, screening and relaxations of candidate slabs, 3 runs (at most 128 atoms): from 2.2 min (1 face) to 14 min (14 faces) on 16 vCPUs, summing to 18 min.", "Our DFT code, r²SCAN relaxation in a fixed cell, 8 runs (cell with vacuum): from 24 s (40 atoms, 6 k-points, 6 steps) to 83 s (120 atoms, 4 k-points, 7 steps) on 16 vCPUs, summing to 6.7 min.", "Our DFT code, r²SCAN single point, 15 runs: from 12 s (40 atoms, 6 k-points, cell with vacuum) to 4.1 min (60 atoms, 90 k-points, cell with vacuum) on 16 vCPUs, summing to 13 min.", "Our DFT code, r²SCAN single point, 4 runs: from 16 s (20 atoms, 48 k-points) to 42 s (40 atoms, 6 k-points, cell with vacuum) on 4 vCPUs (AMD EPYC), summing to 95 s.", "Our DFT code, r²SCAN single point with band energies, 4 runs (cell with vacuum): from 99 s (60 atoms, 16 k-points, bands at 29 k-points) to 2.8 min (60 atoms, 12 k-points, bands at 29 k-points) on 16 vCPUs, summing to 9.3 min.", "Our DFT code, r²SCAN single point with band energies, 2 runs (20 atoms, bands at 1 k-point): 15 s (36 k-points) and 15 s (24 k-points) on 4 vCPUs (AMD EPYC).", "Our DFT code, HSE06 single point with band energies (20 atoms, 36 k-points, bands at 6 k-points): 2.6 min on 16 vCPUs (AMD EPYC).", "Our DFT code, HSE06 single point, 2 runs (80 atoms, 2 k-points, cell with vacuum): 14 to 24 min each on 32 vCPUs (AMD EPYC).", "Our DFT code, HSE06 single point, 2 runs (40 atoms, 6 k-points, cell with vacuum): 12 to 15 min each on 16 vCPUs.", "Together these used 41 vCPU-hours.", "These runs were for 5 cuts of its faces together."]}}